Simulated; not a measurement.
{"series": "A metal's adatom takes a ligand from the terrace and desorbs (the metal and its face: Al on NiAl(110); the atoms of that element that it already has: 2; its other ligands, which are O atoms: 0; the atoms of that element on the cell's terrace: 1)", "what_changes": "the element that it takes", "about": "These values are gathered from the members' own records, and the series may have further members that aren't given here. A pair of members is compared in the methods that have both. The methods disagree on it if two put it in opposite orders, each by more than any stated margin, and it's otherwise too close to tell if one is within that margin. Signs are counted likewise. A percentage is null where the mean size is within the margin. Agreement between methods doesn't show that they're right.", "quantities": [{"quantity": "the barrier to the ligand's uptake, from the lowest earlier minimum, in eV", "methods_and_checks": ["Plane-wave PAW DFT on slabs in the DFT code, with no zero-point terms. A learned potential proposed the structures, r²SCAN+rVV10 converged them, and any other method is a single point on those. This sort of step hasn't been checked against measurements. In a related check of 14 measured bonds of H, O, Cl and I atoms to metals, r²SCAN+rVV10 overbound by a mean 12% (28% in the four with a halogen), where RPBE erred by 5%. RPBE has no dispersion term, so can put a state that dispersion binds, as it does a large adsorbed molecule, far too high. The methods' agreement is therefore also counted without it. Each member's path starts from just one arrangement. So a difference of several tenths of an eV, or as much as a barrier itself, may only reflect the side from which the ligand comes, or a missed path."], "members": [{"member": "F", "note": "Its own record lists a doubt. Its path ends 0.69 eV above the lowest adsorbed product found.", "r²SCAN+rVV10": 0.06, "rev-vdW-DF2": 0.02, "RPBE": 0.04}, {"member": "Cl", "note": "The barrier counts from before a move of 1.4 Å to the path's start, whose own saddle wasn't located. Its path ends 0.23 eV above the lowest adsorbed product found. ", "r²SCAN+rVV10": 0.26, "rev-vdW-DF2": 0.17, "RPBE": 0.13}], "agreement": {"margin": 0.03, "all methods but RPBE": {"on_each_member's_sign": {"agree": 1, "disagree": 0, "too_close_to_tell": 1}, "on_each_pair's_order": {"agree": 1, "disagree": 0}}, "all methods": {"on_each_member's_sign": {"agree": 1, "disagree": 0, "too_close_to_tell": 1}, "on_each_pair's_order": {"agree": 1, "disagree": 0}}, "rev-vdW-DF2 against r²SCAN+rVV10": {"on_each_member's_sign": {"agree": 1, "disagree": 0, "too_close_to_tell": 1}, "on_each_pair's_order": {"agree": 1, "disagree": 0}, "mean_difference": -0.065, "mean_absolute_difference_as_percent_of_the_mean_size": 40.6, "mean_absolute_difference_in_changes_between_members_as_percent_of_their_mean_size": 25.0}, "RPBE against r²SCAN+rVV10": {"on_each_member's_sign": {"agree": 2, "disagree": 0}, "on_each_pair's_order": {"agree": 1, "disagree": 0}, "mean_difference": -0.075, "mean_absolute_difference_as_percent_of_the_mean_size": 46.9, "mean_absolute_difference_in_changes_between_members_as_percent_of_their_mean_size": 55.0}}}, {"quantity": "the reaction energy of the ligand's uptake, to the lowest adsorbed product found, in eV", "methods_and_checks": ["Plane-wave PAW DFT on slabs in the DFT code, with no zero-point terms. A learned potential proposed the structures, r²SCAN+rVV10 converged them, and any other method is a single point on those. This sort of step hasn't been checked against measurements. In a related check of 14 measured bonds of H, O, Cl and I atoms to metals, r²SCAN+rVV10 overbound by a mean 12% (28% in the four with a halogen), where RPBE erred by 5%. RPBE has no dispersion term, so can put a state that dispersion binds, as it does a large adsorbed molecule, far too high. The methods' agreement is therefore also counted without it."], "members": [{"member": "F", "note": "Its own record lists a doubt.", "r²SCAN+rVV10": -0.85, "rev-vdW-DF2": -0.74, "RPBE": -0.67}, {"member": "Cl", "r²SCAN+rVV10": -0.1, "rev-vdW-DF2": -0.22, "RPBE": -0.38}], "agreement": {"margin": 0.03, "all methods but RPBE": {"on_each_member's_sign": {"agree": 2, "disagree": 0}, "on_each_pair's_order": {"agree": 1, "disagree": 0}}, "all methods": {"on_each_member's_sign": {"agree": 2, "disagree": 0}, "on_each_pair's_order": {"agree": 1, "disagree": 0}}, "rev-vdW-DF2 against r²SCAN+rVV10": {"on_each_member's_sign": {"agree": 2, "disagree": 0}, "on_each_pair's_order": {"agree": 1, "disagree": 0}, "mean_difference": -0.005, "mean_absolute_difference_as_percent_of_the_mean_size": 24.2, "mean_absolute_difference_in_changes_between_members_as_percent_of_their_mean_size": 30.7}, "RPBE against r²SCAN+rVV10": {"on_each_member's_sign": {"agree": 2, "disagree": 0}, "on_each_pair's_order": {"agree": 1, "disagree": 0}, "mean_difference": -0.05, "mean_absolute_difference_as_percent_of_the_mean_size": 48.4, "mean_absolute_difference_in_changes_between_members_as_percent_of_their_mean_size": 61.3}}}, {"quantity": "the desorption energy of the lowest adsorbed product found, in eV", "methods_and_checks": ["Plane-wave PAW DFT on slabs in the DFT code, with no zero-point terms. A learned potential proposed the structures, r²SCAN+rVV10 converged them, and any other method is a single point on those. This sort of step hasn't been checked against measurements. In a related check of 14 measured bonds of H, O, Cl and I atoms to metals, r²SCAN+rVV10 overbound by a mean 12% (28% in the four with a halogen), where RPBE erred by 5%. RPBE has no dispersion term, so can put a state that dispersion binds, as it does a large adsorbed molecule, far too high. The methods' agreement is therefore also counted without it."], "members": [{"member": "F", "note": "Its own record lists a doubt.", "r²SCAN+rVV10": 2.18, "rev-vdW-DF2": 1.85, "RPBE": 1.15}, {"member": "Cl", "r²SCAN+rVV10": 1.82, "rev-vdW-DF2": 1.67, "RPBE": 0.74}], "agreement": {"margin": 0.03, "all methods but RPBE": {"on_each_member's_sign": {"agree": 2, "disagree": 0}, "on_each_pair's_order": {"agree": 1, "disagree": 0}}, "all methods": {"on_each_member's_sign": {"agree": 2, "disagree": 0}, "on_each_pair's_order": {"agree": 1, "disagree": 0}}, "rev-vdW-DF2 against r²SCAN+rVV10": {"on_each_member's_sign": {"agree": 2, "disagree": 0}, "on_each_pair's_order": {"agree": 1, "disagree": 0}, "mean_difference": -0.24, "mean_absolute_difference_as_percent_of_the_mean_size": 12.0, "mean_absolute_difference_in_changes_between_members_as_percent_of_their_mean_size": 50.0}, "RPBE against r²SCAN+rVV10": {"on_each_member's_sign": {"agree": 2, "disagree": 0}, "on_each_pair's_order": {"agree": 1, "disagree": 0}, "mean_difference": -1.06, "mean_absolute_difference_as_percent_of_the_mean_size": 52.8, "mean_absolute_difference_in_changes_between_members_as_percent_of_their_mean_size": 13.9}}}, {"quantity": "the reaction energy, to the product in the gas, in eV", "methods_and_checks": ["Plane-wave PAW DFT on slabs in the DFT code, with no zero-point terms. A learned potential proposed the structures, r²SCAN+rVV10 converged them, and any other method is a single point on those. This sort of step hasn't been checked against measurements. In a related check of 14 measured bonds of H, O, Cl and I atoms to metals, r²SCAN+rVV10 overbound by a mean 12% (28% in the four with a halogen), where RPBE erred by 5%. RPBE has no dispersion term, so can put a state that dispersion binds, as it does a large adsorbed molecule, far too high. The methods' agreement is therefore also counted without it."], "members": [{"member": "F", "note": "Its own record lists a doubt.", "r²SCAN+rVV10": 1.33, "rev-vdW-DF2": 1.11, "RPBE": 0.48}, {"member": "Cl", "r²SCAN+rVV10": 1.72, "rev-vdW-DF2": 1.44, "RPBE": 0.36}], "agreement": {"margin": 0.03, "all methods but RPBE": {"on_each_member's_sign": {"agree": 2, "disagree": 0}, "on_each_pair's_order": {"agree": 1, "disagree": 0}}, "all methods": {"on_each_member's_sign": {"agree": 2, "disagree": 0}, "on_each_pair's_order": {"agree": 0, "disagree": 1}}, "rev-vdW-DF2 against r²SCAN+rVV10": {"on_each_member's_sign": {"agree": 2, "disagree": 0}, "on_each_pair's_order": {"agree": 1, "disagree": 0}, "mean_difference": -0.25, "mean_absolute_difference_as_percent_of_the_mean_size": 16.4, "mean_absolute_difference_in_changes_between_members_as_percent_of_their_mean_size": 15.4}, "RPBE against r²SCAN+rVV10": {"on_each_member's_sign": {"agree": 2, "disagree": 0}, "on_each_pair's_order": {"agree": 0, "disagree": 1}, "mean_difference": -1.1, "mean_absolute_difference_as_percent_of_the_mean_size": 72.5, "mean_absolute_difference_in_changes_between_members_as_percent_of_their_mean_size": 130.8}}}]}